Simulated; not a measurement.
{"formula": "Rb2MoO2F4", "space_group": "Ama2", "property": "band gap", "method": {"name": "HSE06, without phonons or spin–orbit coupling, but for the values that name the coupling", "program": "dft"}, "notes": ["Coordinates of k are in the reciprocal axes of the conventional cell."], "values": {"band_gap_eV": 5.12, "gap_type": "indirect", "valence_top_at": "zone-boundary point k = (0, 1, 0)", "conduction_bottom_at": "zone-boundary point k = (0, 0.5, 0.5)", "least_direct_gap_eV": 5.16, "least_direct_gap_at": "zone-boundary point k = (0, 1, 0)", "band_gap_with_spin_orbit_eV": 5.11}, "structure": {"cell": {"a": 7.06, "b": 14.106, "c": 6.044}, "sites": [["Rb", "4b", 0.25, 0.0475, 0], ["Rb", "4b", 0.25, 0.2282, 0.4877], ["Mo", "4b", 0.25, 0.385, 0.0106], ["O", "8c", 0.0619, 0.3839, 0.1918], ["F", "4b", 0.25, 0.018, 0.458], ["F", "4b", 0.25, 0.2475, 0.974], ["F", "8c", 0.0694, 0.378, 0.7449]], "relaxed_in": "r²SCAN", "starting_structure": "a calculated one from the Materials Project"}, "ground_state": {"method": "r²SCAN", "program": "dft", "energy_above_hull_meV_per_atom": 0, "band_gap_eV": 3.88, "magnetic_order": "none"}, "notes_on_the_results": {"notes": ["The gap with spin–orbit coupling is HSE06's, less the 0.01 eV that the coupling takes from the gap in r²SCAN on this structure."], "on_the_method": {"known_error": "In our tests on 35 oxides of early transition metals to which it gave over 4 eV, HSE06's gap was always wider than the measured one, mostly an edge of absorption, by 1.0 eV on average."}}, "run_times": {"this_property": ["HSE06 single point with band energies (18 atoms, 3×3×3 k-mesh, bands at 5 k-points): 16 s on 16 vCPUs (AMD EPYC).", "r²SCAN+SOC single point with band energies (18 atoms, 36 k-points, with a search for the band edges over many further k-points): 1.7 min on 16 vCPUs (Intel Xeon).", "Together these used 32 vCPU-minutes.", "Of these, the runs added for a study of the band edges with spin–orbit coupling (methods run: r²SCAN+SOC) used 27 vCPU-minutes.", "A calculation may also rest on runs that weren't added for it."]}}